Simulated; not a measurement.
{"series": "Ions by the loss of X from ZrCpX2, in the gas", "what_changes": "the ligand X", "about": "These values are gathered from the members' own records, and the series may have further members that aren't given here. A pair of members is compared in the methods that have both. The methods disagree on it if two put it in opposite orders, each by more than any stated margin, and it's otherwise too close to tell if one is within that margin. Signs are counted likewise. A percentage is null where the mean size is within the margin. Agreement between methods doesn't show that they're right.", "quantities": [{"quantity": "the threshold at 0 K of dissociative attachment, with the electron on what is lost, in eV", "methods_and_checks": ["A threshold is the least energy that an electron has to bring for the parts at rest, with no barrier or resonance calculated, and a negative one means that the step gives out energy. Single points in PySCF, in a triple-zeta basis with diffuse functions (quadruple zeta for CCSD(T)), on ωB97X-D3(BJ) structures, with a shared spin–orbit shift and, unless the value is vertical, zero-point energy. A member may never have been made. Each ion has the lowest form that any start reached. Other isomers weren't searched for, and may lie lower. Thresholds of attachment aren't checked against measurements."], "members": [{"member": "e⁻ + ZrCpH2 → ZrCpH + H⁻ (X = H)", "ωB97M-V": 2.27, "PBE0-D3(BJ)": 2.25, "r²SCAN-D4": 2.19, "B2GP-PLYP-D3(BJ)": 2.39, "CCSD(T)": 2.26}, {"member": "e⁻ + ZrCpMe2 → ZrCpMe + CH3⁻ (X = Me)", "ωB97M-V": 3.0, "PBE0-D3(BJ)": 2.97, "r²SCAN-D4": 2.9, "B2GP-PLYP-D3(BJ)": 3.01, "CCSD(T)": 2.93}, {"member": "e⁻ + ZrCpF2 → ZrCpF + F⁻ (X = F)", "ωB97M-V": 3.42, "PBE0-D3(BJ)": 3.3, "r²SCAN-D4": 3.37, "B2GP-PLYP-D3(BJ)": 3.33, "CCSD(T)": 3.39}, {"member": "e⁻ + ZrCpCl2 → ZrCpCl + Cl⁻ (X = Cl)", "ωB97M-V": 1.59, "PBE0-D3(BJ)": 1.54, "r²SCAN-D4": 1.54, "B2GP-PLYP-D3(BJ)": 1.66, "CCSD(T)": 1.62}, {"member": "e⁻ + ZrCpBr2 → ZrCpBr + Br⁻ (X = Br)", "ωB97M-V": 1.19, "PBE0-D3(BJ)": 1.16, "r²SCAN-D4": 1.14, "B2GP-PLYP-D3(BJ)": 1.31, "CCSD(T)": 1.22}, {"member": "e⁻ + ZrCp(NH2)2 → ZrCp(NH2) + NH2⁻ (X = NH2, amido)", "ωB97M-V": 3.73, "PBE0-D3(BJ)": 3.66, "r²SCAN-D4": 3.61, "B2GP-PLYP-D3(BJ)": 3.72, "CCSD(T)": 3.67}, {"member": "e⁻ + ZrCp(NMe2)2 → ZrCp(NMe2) + NMe2⁻ (X = NMe2, dimethylamido)", "ωB97M-V": 3.41, "PBE0-D3(BJ)": 3.28, "r²SCAN-D4": 3.2, "B2GP-PLYP-D3(BJ)": 3.48}, {"member": "e⁻ + ZrCp(OH)2 → ZrCp(OH) + OH⁻ (X = OH, hydroxo)", "ωB97M-V": 3.8, "PBE0-D3(BJ)": 3.7, "r²SCAN-D4": 3.71, "B2GP-PLYP-D3(BJ)": 3.74, "CCSD(T)": 3.73}], "agreement": {"margin": 0.05, "all methods": {"on_each_member's_sign": {"agree": 8, "disagree": 0}, "on_each_pair's_order": {"agree": 26, "disagree": 1, "too_close_to_tell": 1}}, "PBE0-D3(BJ) against ωB97M-V": {"on_each_member's_sign": {"agree": 8, "disagree": 0}, "on_each_pair's_order": {"agree": 26, "disagree": 0, "too_close_to_tell": 2}, "mean_difference": -0.0687, "mean_absolute_difference_as_percent_of_the_mean_size": 2.5, "mean_absolute_difference_in_changes_between_members_as_percent_of_their_mean_size": 4.4}, "r²SCAN-D4 against ωB97M-V": {"on_each_member's_sign": {"agree": 8, "disagree": 0}, "on_each_pair's_order": {"agree": 27, "disagree": 0, "too_close_to_tell": 1}, "mean_difference": -0.0938, "mean_absolute_difference_as_percent_of_the_mean_size": 3.3, "mean_absolute_difference_in_changes_between_members_as_percent_of_their_mean_size": 5.0}, "B2GP-PLYP-D3(BJ) against ωB97M-V": {"on_each_member's_sign": {"agree": 8, "disagree": 0}, "on_each_pair's_order": {"agree": 26, "disagree": 0, "too_close_to_tell": 2}, "mean_difference": 0.0288, "mean_absolute_difference_as_percent_of_the_mean_size": 2.5, "mean_absolute_difference_in_changes_between_members_as_percent_of_their_mean_size": 8.1}, "CCSD(T) against ωB97M-V": {"on_each_member's_sign": {"agree": 7, "disagree": 0}, "on_each_pair's_order": {"agree": 21, "disagree": 0}, "mean_difference": -0.0257, "mean_absolute_difference_as_percent_of_the_mean_size": 1.6, "mean_absolute_difference_in_changes_between_members_as_percent_of_their_mean_size": 4.1}}}, {"quantity": "the threshold at 0 K of dissociative ionisation, in eV", "methods_and_checks": ["A threshold is the least energy that an electron has to bring for the parts at rest, with no barrier or resonance calculated, and a negative one means that the step gives out energy. Single points in PySCF, in a triple-zeta basis with diffuse functions (quadruple zeta for CCSD(T)), on ωB97X-D3(BJ) structures, with a shared spin–orbit shift and, unless the value is vertical, zero-point energy. A member may never have been made. Each ion has the lowest form that any start reached. Other isomers weren't searched for, and may lie lower. The check that follows covers only the members that are marked as within it. On 16 measured thresholds of dissociative ionisation (of halomethanes, three hydrides and three carbonyls), ωB97M-V is off by a mean of 0.25 eV (2.1%), which passes the limit of 3% that was set beforehand, as do its trends."], "members": [{"member": "e⁻ + ZrCpH2 → ZrCpH⁺ + H + 2 e⁻ (X = H)", "ωB97M-V": 8.98, "PBE0-D3(BJ)": 8.79, "r²SCAN-D4": 8.88, "B2GP-PLYP-D3(BJ)": 8.89, "CCSD(T)": 9.02}, {"member": "e⁻ + ZrCpMe2 → ZrCpMe⁺ + CH3 + 2 e⁻ (X = Me)", "ωB97M-V": 8.77, "PBE0-D3(BJ)": 8.63, "r²SCAN-D4": 8.54, "B2GP-PLYP-D3(BJ)": 8.72, "CCSD(T)": 8.81}, {"member": "e⁻ + ZrCpF2 → ZrCpF⁺ + F + 2 e⁻ (X = F)", "ωB97M-V": 12.69, "PBE0-D3(BJ)": 12.59, "r²SCAN-D4": 12.85, "B2GP-PLYP-D3(BJ)": 12.77, "CCSD(T)": 12.88}, {"member": "e⁻ + ZrCpCl2 → ZrCpCl⁺ + Cl + 2 e⁻ (X = Cl)", "ωB97M-V": 11.38, "PBE0-D3(BJ)": 11.37, "r²SCAN-D4": 11.53, "B2GP-PLYP-D3(BJ)": 11.48, "CCSD(T)": 11.54}, {"member": "e⁻ + ZrCpBr2 → ZrCpBr⁺ + Br + 2 e⁻ (X = Br)", "ωB97M-V": 10.66, "PBE0-D3(BJ)": 10.75, "r²SCAN-D4": 10.9, "B2GP-PLYP-D3(BJ)": 10.88, "CCSD(T)": 10.89}, {"member": "e⁻ + ZrCp(NH2)2 → ZrCp(NH2)⁺ + NH2 + 2 e⁻ (X = NH2, amido)", "ωB97M-V": 10.01, "PBE0-D3(BJ)": 9.91, "r²SCAN-D4": 9.96, "B2GP-PLYP-D3(BJ)": 10.09, "CCSD(T)": 10.19}, {"member": "e⁻ + ZrCp(NMe2)2 → ZrCp(NMe2)⁺ + NMe2 + 2 e⁻ (X = NMe2, dimethylamido)", "ωB97M-V": 9.05, "PBE0-D3(BJ)": 8.88, "r²SCAN-D4": 8.82, "B2GP-PLYP-D3(BJ)": 9.11}, {"member": "e⁻ + ZrCp(OH)2 → ZrCp(OH)⁺ + OH + 2 e⁻ (X = OH, hydroxo)", "ωB97M-V": 11.15, "PBE0-D3(BJ)": 11.06, "r²SCAN-D4": 11.23, "B2GP-PLYP-D3(BJ)": 11.26, "CCSD(T)": 11.37}], "agreement": {"margin": 0.05, "all methods": {"on_each_member's_sign": {"agree": 8, "disagree": 0}, "on_each_pair's_order": {"agree": 27, "disagree": 1}}, "PBE0-D3(BJ) against ωB97M-V": {"on_each_member's_sign": {"agree": 8, "disagree": 0}, "on_each_pair's_order": {"agree": 28, "disagree": 0}, "mean_difference": -0.0888, "mean_absolute_difference_as_percent_of_the_mean_size": 1.1, "mean_absolute_difference_in_changes_between_members_as_percent_of_their_mean_size": 6.3}, "r²SCAN-D4 against ωB97M-V": {"on_each_member's_sign": {"agree": 8, "disagree": 0}, "on_each_pair's_order": {"agree": 27, "disagree": 1}, "mean_difference": 0.0025, "mean_absolute_difference_as_percent_of_the_mean_size": 1.5, "mean_absolute_difference_in_changes_between_members_as_percent_of_their_mean_size": 13.2}, "B2GP-PLYP-D3(BJ) against ωB97M-V": {"on_each_member's_sign": {"agree": 8, "disagree": 0}, "on_each_pair's_order": {"agree": 28, "disagree": 0}, "mean_difference": 0.0637, "mean_absolute_difference_as_percent_of_the_mean_size": 1.0, "mean_absolute_difference_in_changes_between_members_as_percent_of_their_mean_size": 6.7}, "CCSD(T) against ωB97M-V": {"on_each_member's_sign": {"agree": 7, "disagree": 0}, "on_each_pair's_order": {"agree": 21, "disagree": 0}, "mean_difference": 0.151, "mean_absolute_difference_as_percent_of_the_mean_size": 1.4, "mean_absolute_difference_in_changes_between_members_as_percent_of_their_mean_size": 5.4}}}, {"quantity": "the threshold at 0 K of dissociative attachment, with the electron on what remains, in eV", "methods_and_checks": ["A threshold is the least energy that an electron has to bring for the parts at rest, with no barrier or resonance calculated, and a negative one means that the step gives out energy. Single points in PySCF, in a triple-zeta basis with diffuse functions (quadruple zeta for CCSD(T)), on ωB97X-D3(BJ) structures, with a shared spin–orbit shift and, unless the value is vertical, zero-point energy. A member may never have been made. Each ion has the lowest form that any start reached. Other isomers weren't searched for, and may lie lower. Thresholds of attachment aren't checked against measurements."], "members": [{"member": "e⁻ + ZrCpH2 → ZrCpH⁻ + H (X = H)", "note": "The methods disagree on the spin of ZrCpH⁻: the doublet is lower in ωB97M-V, by up to 0.03 eV. The relaxed ZrCpH⁻ is taken as the quartet in every method.", "ωB97M-V": 2.59, "PBE0-D3(BJ)": 2.2, "r²SCAN-D4": 2.17, "B2GP-PLYP-D3(BJ)": 2.43, "CCSD(T)": 2.43}, {"member": "e⁻ + ZrCpMe2 → ZrCpMe⁻ + CH3 (X = Me)", "note": "The methods disagree on the spin of ZrCpMe⁻: the doublet is lower in ωB97M-V, by up to 0.14 eV. The relaxed ZrCpMe⁻ is taken as the quartet in every method.", "ωB97M-V": 2.68, "PBE0-D3(BJ)": 2.35, "r²SCAN-D4": 2.18, "B2GP-PLYP-D3(BJ)": 2.56, "CCSD(T)": 2.48}, {"member": "e⁻ + ZrCpF2 → ZrCpF⁻ + F (X = F)", "note": "The methods disagree on the spin of ZrCpF⁻: the doublet is lower in ωB97M-V, by up to 0.08 eV. The relaxed ZrCpF⁻ is taken as the quartet in every method.", "ωB97M-V": 6.27, "PBE0-D3(BJ)": 5.89, "r²SCAN-D4": 5.99, "B2GP-PLYP-D3(BJ)": 6.2, "CCSD(T)": 6.16}, {"member": "e⁻ + ZrCpCl2 → ZrCpCl⁻ + Cl (X = Cl)", "note": "The methods disagree on the spin of ZrCpCl⁻: the doublet is lower in ωB97M-V, by up to 0.03 eV. The relaxed ZrCpCl⁻ is taken as the quartet in every method.", "ωB97M-V": 4.49, "PBE0-D3(BJ)": 4.21, "r²SCAN-D4": 4.21, "B2GP-PLYP-D3(BJ)": 4.45, "CCSD(T)": 4.36}, {"member": "e⁻ + ZrCpBr2 → ZrCpBr⁻ + Br (X = Br)", "note": "The doublet of ZrCpBr⁻ lies too close to its quartet to be sure of its spin.", "ωB97M-V": 3.67, "PBE0-D3(BJ)": 3.51, "r²SCAN-D4": 3.51, "B2GP-PLYP-D3(BJ)": 3.77, "CCSD(T)": 3.62}, {"member": "e⁻ + ZrCp(NH2)2 → ZrCp(NH2)⁻ + NH2 (X = NH2, amido)", "note": "The methods disagree on the spin of ZrCp(NH2)⁻: the quartet is lower in PBE0-D3(BJ) and r²SCAN-D4, by up to 0.07 eV. The relaxed ZrCp(NH2)⁻ is taken as the doublet in every method. In the reference determinant of CCSD(T), ZrCp(NH2)⁻ is a mixture of spins (⟨S²⟩ is 0.99, against 0.75 for a pure doublet), which makes CCSD(T) and B2GP-PLYP-D3(BJ) less sure.", "ωB97M-V": 4.01, "PBE0-D3(BJ)": 3.92, "r²SCAN-D4": 3.79, "B2GP-PLYP-D3(BJ)": 4.14, "CCSD(T)": 3.89}, {"member": "e⁻ + ZrCp(NMe2)2 → ZrCp(NMe2)⁻ + NMe2 (X = NMe2, dimethylamido)", "note": "The methods disagree on the spin of ZrCp(NMe2)⁻: the doublet is lower in ωB97M-V, by up to 0.14 eV. The relaxed ZrCp(NMe2)⁻ is taken as the quartet in every method.", "ωB97M-V": 3.66, "PBE0-D3(BJ)": 3.32, "r²SCAN-D4": 3.19, "B2GP-PLYP-D3(BJ)": 3.73}, {"member": "e⁻ + ZrCp(OH)2 → ZrCp(OH)⁻ + OH (X = OH, hydroxo)", "note": "The methods disagree on the spin of ZrCp(OH)⁻: the doublet is lower in ωB97M-V, by up to 0.18 eV. The relaxed ZrCp(OH)⁻ is taken as the quartet in every method.", "ωB97M-V": 5.31, "PBE0-D3(BJ)": 4.92, "r²SCAN-D4": 4.92, "B2GP-PLYP-D3(BJ)": 5.28, "CCSD(T)": 5.21}], "agreement": {"margin": 0.05, "all methods": {"on_each_member's_sign": {"agree": 8, "disagree": 0}, "on_each_pair's_order": {"agree": 26, "disagree": 0, "too_close_to_tell": 2}}, "PBE0-D3(BJ) against ωB97M-V": {"on_each_member's_sign": {"agree": 8, "disagree": 0}, "on_each_pair's_order": {"agree": 27, "disagree": 0, "too_close_to_tell": 1}, "mean_difference": -0.295, "mean_absolute_difference_as_percent_of_the_mean_size": 7.2, "mean_absolute_difference_in_changes_between_members_as_percent_of_their_mean_size": 8.5}, "r²SCAN-D4 against ωB97M-V": {"on_each_member's_sign": {"agree": 8, "disagree": 0}, "on_each_pair's_order": {"agree": 26, "disagree": 0, "too_close_to_tell": 2}, "mean_difference": -0.34, "mean_absolute_difference_as_percent_of_the_mean_size": 8.3, "mean_absolute_difference_in_changes_between_members_as_percent_of_their_mean_size": 10.0}, "B2GP-PLYP-D3(BJ) against ωB97M-V": {"on_each_member's_sign": {"agree": 8, "disagree": 0}, "on_each_pair's_order": {"agree": 27, "disagree": 0, "too_close_to_tell": 1}, "mean_difference": -0.015, "mean_absolute_difference_as_percent_of_the_mean_size": 2.2, "mean_absolute_difference_in_changes_between_members_as_percent_of_their_mean_size": 8.5}, "CCSD(T) against ωB97M-V": {"on_each_member's_sign": {"agree": 7, "disagree": 0}, "on_each_pair's_order": {"agree": 20, "disagree": 0, "too_close_to_tell": 1}, "mean_difference": -0.124, "mean_absolute_difference_as_percent_of_the_mean_size": 3.0, "mean_absolute_difference_in_changes_between_members_as_percent_of_their_mean_size": 3.4}}}]}